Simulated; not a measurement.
{"formula": "Bi3SbTe6", "space_group": "R-3m", "property": "thermal expansion", "method": {"name": "the quasi-harmonic approximation to first order (Grüneisen's relation), by finite displacements in r²SCAN+rVV10", "program": "The DFT code for the forces and stresses, with our own scripts for the phonons and their sums", "known_error": "In our test of r²SCAN+rVV10 on four simple layered crystals, none of them a halide, a metal or a magnet, the mean coefficient was up to 15% from the measured one, and an axis's up to a third."}, "notes": ["The phonons are frozen waves at the 8 distinct wavevectors of a superlattice 29.0 Å across, in supercells of up to 80 atoms, with the crystal pulled and pushed by up to 0.8%. The modes that bend and part the layers lie in a small part of the zone, so our own scripts interpolate the force constants to a dense mesh, leaving out the long-range field of any polar mode.", "The modes and the stiffness are kept as at 0 K, so above 300 K a real crystal's coefficient usually rises further than these do.", "The listed modes are at the volume of 0 K, and their Grüneisen parameters are for pressure from all sides. A single mode's is less sure than a group's, above all at a low frequency.", "Left out are defects, melting and other changes of phase, and any anharmonicity beyond the modes' shift with strain.", "A mean coefficient is over the directions, and at one temperature unless a range is named. The bulk moduli are Reuss's bound. Those at 0 and 300 K are the static lattice's at those temperatures' volumes, so they have only the softening that comes from swelling. The modes are grouped by frequency, and their Grüneisen parameters are weighted by heat capacity. Those, the thermal pressures and any compliances are at the volume of 0 K with zero-point motion, and the mean coefficient is the thermal pressure over three times the modulus there.", "Wavevectors q are in the reciprocal axes of the conventional cell.", "The vibrations are calculated without spin–orbit coupling, which can shift them with such heavy atoms.", "The remaining notes are on the crystal's structure and ground state.", "The ground state's band edges weren't searched for again with spin–orbit coupling, so its gap with that may be too wide. The ground state's two gaps alone don't show whether spin–orbit coupling has inverted the bands.", "Without spin–orbit coupling, the gap in r²SCAN+rVV10 of a compound of Pb, Bi or Po can be far wider than the real one, as it is in PbTe and Bi₂Te₃.", "With spin–orbit coupling a gap in r²SCAN+rVV10 is usually too narrow, unless the bands are inverted, so it needn't be nearer the real one than the gap without."], "caution": "Some of these results are doubtful; see the notes after them.", "structure": {"cell": {"a": 8.737, "c": 31.327}, "sites": [["Bi", "18h", 0.1659, 0.8341, 0.7316], ["Sb", "6c", 0, 0, 0.3972], ["Te", "3a", 0, 0, 0], ["Te", "6c", 0, 0, 0.2126], ["Te", "9e", 0.5, 0, 0], ["Te", "18h", 0.162, 0.838, 0.5481]], "relaxed_in": "r²SCAN+rVV10", "starting_structure": "an ordered model of a disordered alloy, made by putting other elements into a structure from the Materials Project or the Crystallography Open Database and relaxing it with the learned potential PET-OMat"}, "values": {"mean_linear_expansion_at_300_K_1e-6_per_K": 14.0, "expansion_by_axis_at_300_K_1e-6_per_K": {"a": 12.9, "b": 12.9, "c": 16.3}, "thermal_pressure_by_axis_at_300_K_MPa_per_K": {"a": 1.5, "b": 1.5, "c": 0.99}, "compliances_at_0_K_per_TPa": {"S11 + S12": 14.5, "S13": -8.26, "S33": 40.8}, "mean_linear_expansion_by_temperature_1e-6_per_K": {"100 K": 12.7, "200 K": 13.8, "300 K": 14.0, "400 K": 14.1, "500 K": 14.2, "700 K": 14.2, "1000 K": 14.2, "1300 K": null}, "mean_linear_expansion_from_300_to_1000_K_1e-6_per_K": 14.2, "fully_quasi_harmonic_expansion_at_300_K_1e-6_per_K": null, "mean_gruneisen_parameter_at_300_K": 0.97, "mean_frequency_by_third_of_the_modes_cm-1": {"lowest": 45, "middle": 85, "highest": 119}, "gruneisen_parameter_by_third_of_the_modes": {"lowest": 0.9, "middle": 1.4, "highest": 0.6}, "part_of_mean_expansion_by_third_of_the_modes_1e-6_per_K": {"lowest": 4.3, "middle": 6.7, "highest": 3.0}, "thermal_pressure_at_300_K_MPa_per_K": 1.1, "zero_point_swelling_percent_of_volume": 0.24, "volume_at_300_K_Å3_per_atom": 34.96, "density_at_300_K_g_per_cm3": 7.19, "static_bulk_modulus_GPa": 28, "bulk_modulus_at_0_K_GPa": 27, "bulk_modulus_at_300_K_GPa": 24, "heat_capacity_at_constant_pressure_at_300_K_J_per_K_mol_atoms": 24.9, "specific_heat_at_300_K_J_per_g_K": 0.164, "calculated_wavevectors": [{"at": "Γ", "modes_as_cm-1_and_gruneisen_parameter": [[34, 1.3], [34, 1.3], [36, 2.0], [38, 1.0], [40, 1.6], [40, 1.6], [42, 0.6], [42, 0.6], [50, 0.4], [51, 0.7], [51, 0.7], [53, 0.4], [53, 0.4], [55, 0.5], [55, 0.7], [55, 1.1], [55, 1.1], [63, 1.7], [70, 1.1], [70, 1.1], [72, 0.7], [74, 2.2], [75, 0.7], [75, 0.7], [78, 2.5], [78, 2.5], [83, 2.4], [85, 1.8], [85, 1.8], [95, 0.9], [96, 0.7], [96, 0.7], [99, 0.7], [99, 0.7], [102, 0.7], [103, 0.5], [103, 0.5], [103, 0.8], [104, 0.8], [104, 0.8], [104, 1.0], [107, 1.3], [108, 1.2], [108, 1.2], [111, 0.9], [111, 0.9], [112, 0.4], [112, 0.8], [112, 0.8], [122, 0.5], [125, 0.7], [125, 0.7], [134, 0.3], [139, 0.4], [139, 0.4], [141, 0.1], [154, 0.4]]}, {"at": "q = (0, 0, 3/2)", "modes_as_cm-1_and_gruneisen_parameter": [[15, 6.7], [15, 6.7], [23, 7.6], [31, 0.4], [31, 0.4], [34, 1.1], [36, 0.1], [38, 0.8], [38, 0.8], [40, -0.2], [40, -0.2], [52, 1.1], [53, 1.0], [53, 1.0], [56, 0.9], [56, 0.7], [56, 1.1], [56, 1.1], [59, 1.2], [59, 1.2], [59, 0.9], [70, 0.5], [73, 2.2], [73, 2.2], [74, 0.6], [74, 0.6], [76, 2.3], [78, 2.2], [80, 2.5], [80, 2.5], [88, 2.0], [88, 2.0], [98, 0.7], [98, 0.7], [100, 0.9], [101, 1.6], [102, 0.6], [102, 1.2], [102, 1.2], [102, 0.7], [102, 0.7], [102, 0.9], [105, 0.8], [105, 0.8], [105, 0.9], [105, 0.9], [106, 0.9], [108, 0.7], [108, 0.7], [111, 0.8], [111, 0.8], [118, 0.7], [120, 0.3], [122, 0.4], [122, 0.4], [135, 0.4], [140, 0.5], [140, 0.5], [151, 0.5], [155, 0.4]]}, {"at": "q = (0, 1/4, 1/2)", "modes_as_cm-1_and_gruneisen_parameter": [[20, 3.9], [21, 2.4], [30, 1.6], [34, 0.3], [35, 0.7], [37, 0.0], [39, 0.7], [40, 0.9], [42, 0.2], [43, 0.1], [46, 0.7], [50, 1.2], [51, 1.0], [52, 0.9], [53, 0.8], [55, 0.7], [55, 0.8], [57, 1.0], [59, 1.4], [60, 0.6], [63, 0.9], [69, 0.6], [71, 1.4], [72, 0.6], [75, 1.7], [75, 2.0], [79, 2.3], [82, 1.9], [83, 1.9], [86, 1.6], [88, 1.8], [90, 1.6], [91, 1.5], [91, 1.4], [93, 1.4], [98, 0.7], [101, 0.8], [101, 0.6], [103, 0.8], [103, 1.1], [104, 1.1], [104, 0.6], [105, 0.9], [106, 0.6], [107, 0.9], [108, 1.0], [109, 0.9], [109, 0.8], [111, 0.7], [112, 0.7], [115, 0.6], [121, 0.5], [122, 0.5], [124, 0.6], [128, 0.3], [131, 0.3], [136, 0.4], [138, 0.4], [143, 0.4], [149, 0.4]]}, {"at": "q = (1/4, 0, 1)", "modes_as_cm-1_and_gruneisen_parameter": [[16, 3.5], [18, 0.4], [29, 0.7], [34, 0.6], [35, 1.0], [38, 0.7], [40, 1.1], [41, 1.4], [44, 0.5], [46, 0.7], [48, 0.6], [49, 1.5], [49, 0.5], [51, 0.8], [53, 0.8], [55, 0.7], [55, 0.8], [57, 0.9], [58, 1.2], [59, 0.5], [61, 0.4], [70, 0.7], [71, 1.3], [73, 1.0], [74, 1.4], [76, 2.0], [78, 2.3], [81, 1.9], [84, 2.0], [86, 1.9], [87, 1.5], [89, 1.4], [91, 1.4], [91, 1.5], [94, 1.2], [97, 0.5], [99, 1.0], [101, 0.7], [101, 0.7], [102, 0.7], [103, 0.7], [104, 0.6], [106, 0.9], [107, 0.8], [107, 1.0], [107, 0.8], [108, 0.8], [109, 0.9], [112, 0.8], [114, 0.8], [115, 0.6], [119, 0.5], [121, 0.3], [122, 0.5], [127, 0.3], [131, 0.4], [136, 0.5], [138, 0.5], [143, 0.4], [150, 0.4]]}, {"at": "q = (1/2, 0, 1/2)", "modes_as_cm-1_and_gruneisen_parameter": [[29, 0.2], [30, 0.7], [30, 0.2], [31, 0.7], [38, 0.8], [38, 0.6], [40, 0.2], [41, 1.0], [42, 1.0], [44, 1.1], [46, 1.0], [46, 0.7], [54, 0.3], [54, 0.5], [56, 0.3], [57, 0.5], [57, 1.3], [58, 1.3], [60, 1.2], [61, 1.7], [63, 1.2], [64, 1.1], [66, 0.7], [70, 2.6], [70, 0.7], [73, 2.9], [74, 2.3], [76, 2.5], [77, 2.1], [79, 2.4], [82, 2.1], [86, 1.9], [95, 1.0], [96, 1.0], [97, 0.9], [98, 1.0], [99, 0.6], [99, 0.7], [103, 0.8], [104, 0.7], [105, 0.9], [106, 0.8], [106, 0.9], [107, 0.9], [109, 0.8], [111, 0.9], [111, 0.6], [112, 0.5], [113, 0.6], [116, 0.5], [120, 0.7], [120, 0.6], [121, 0.6], [123, 0.7], [130, 0.4], [130, 0.5], [131, 0.5], [131, 0.4], [137, 0.4], [144, 0.4]]}, {"at": "q = (0, 1/2, 1)", "modes_as_cm-1_and_gruneisen_parameter": [[30, 0.6], [32, 1.5], [32, 0.7], [33, 1.5], [37, 0.5], [39, 1.3], [40, 0.0], [40, 0.3], [42, 0.7], [43, 0.9], [45, 0.3], [46, 1.0], [53, 0.5], [54, 0.2], [56, 0.6], [56, 0.5], [57, 1.1], [59, 0.8], [60, 1.1], [61, 1.2], [62, 1.4], [66, 1.0], [68, 2.6], [69, 0.9], [70, 2.7], [72, 0.8], [72, 2.9], [76, 2.6], [77, 2.1], [77, 2.0], [82, 2.4], [84, 2.0], [94, 0.9], [94, 0.9], [97, 0.9], [97, 0.9], [102, 0.7], [102, 0.9], [103, 1.0], [104, 0.9], [105, 0.7], [106, 0.8], [107, 1.1], [107, 0.8], [107, 0.7], [109, 0.6], [113, 0.8], [114, 0.7], [116, 0.9], [117, 0.5], [117, 0.5], [119, 0.5], [120, 0.6], [120, 0.6], [130, 0.4], [130, 0.5], [131, 0.4], [131, 0.5], [137, 0.4], [144, 0.3]]}, {"at": "q = (1/4, 1/4, 0)", "modes_as_cm-1_and_gruneisen_parameter": [[23, -0.1], [33, 1.2], [34, 0.2], [34, 0.6], [36, 1.2], [38, 0.5], [39, 0.8], [42, 0.8], [44, 0.6], [45, 0.6], [47, 0.5], [49, 0.5], [50, 1.4], [51, 0.7], [53, 1.1], [55, 0.7], [57, 0.7], [58, 0.9], [59, 0.7], [62, 1.1], [63, 0.7], [65, 1.5], [66, 0.6], [69, 2.5], [72, 2.4], [76, 1.1], [76, 2.4], [77, 2.4], [82, 2.1], [85, 1.3], [87, 2.0], [88, 1.6], [91, 1.6], [92, 1.3], [94, 1.0], [95, 1.1], [100, 0.8], [101, 0.7], [102, 0.7], [103, 0.9], [104, 0.8], [105, 0.9], [106, 0.6], [107, 0.6], [107, 0.7], [110, 0.9], [111, 0.6], [112, 0.8], [114, 0.6], [116, 0.6], [117, 0.7], [121, 0.6], [122, 0.5], [126, 0.5], [127, 0.5], [131, 0.5], [132, 0.5], [135, 0.3], [137, 0.4], [141, 0.4]]}, {"at": "q = (1/4, 1/4, 3/2)", "modes_as_cm-1_and_gruneisen_parameter": [[27, 1.8], [31, 0.9], [33, 0.0], [35, 0.3], [36, 0.8], [37, 0.3], [38, 0.6], [42, 1.0], [45, 0.6], [46, 0.5], [47, 1.1], [49, 0.9], [51, 1.1], [52, 0.8], [53, 1.0], [55, 0.8], [56, 0.5], [59, 0.7], [60, 1.0], [61, 1.1], [64, 0.6], [65, 2.0], [67, 0.9], [71, 2.4], [72, 0.8], [74, 2.5], [77, 2.5], [78, 2.3], [81, 2.1], [84, 1.8], [86, 1.7], [88, 1.3], [91, 1.2], [92, 1.6], [94, 1.1], [95, 1.2], [101, 0.7], [102, 0.7], [103, 0.7], [103, 0.8], [104, 1.2], [104, 1.0], [106, 0.7], [108, 0.9], [108, 0.8], [111, 0.6], [111, 0.9], [112, 0.7], [114, 0.6], [116, 0.7], [116, 0.7], [120, 0.5], [122, 0.5], [124, 0.4], [126, 0.5], [129, 0.4], [133, 0.5], [134, 0.3], [138, 0.4], [142, 0.4]]}]}, "ground_state": {"method": "r²SCAN+rVV10", "program": "dft", "energy_above_hull_meV_per_atom": 0, "magnetic_order": "none"}, "notes_on_the_results": {"notes": ["As a check, a set that samples the zone more coarsely (the 4 distinct wavevectors of a superlattice 17.5 Å across, in supercells of up to 40 atoms) gives a mean coefficient of 13.8 × 10⁻⁶/K and a mean Grüneisen parameter of 0.96, both at 300 K. Along an axis the two sets' coefficients differ by up to 1.1 × 10⁻⁶/K.", "By 1300 K its length along an axis has changed by over 1.7%, beyond which this first-order theory isn't trusted. At face value, and if the crystal stays solid, its mean coefficient is 14.2 × 10⁻⁶/K at 1300 K, which isn't counted as a result.", "The full quasi-harmonic approximation, which lets the crystal soften as it swells, gives 16.1 × 10⁻⁶/K, which differs by over 15%, and so isn't counted as a result. In our test on alkali halides it was 30 to 60% above measurement in PBEsol, and 10 to 25% in r²SCAN, while the first-order value was within 10% in both. Here the full approximation takes each frequency as a straight line in the strain. In our test on seven cubic crystals, a fifth to a third of its rise over the first-order value came from that simplification.", "In the coarser set of wavevectors, the Grüneisen parameters of the groups of modes differ by up to 0.08, and their mean frequencies by up to 1%.", "Modes with a negative Grüneisen parameter cancel under 1% of what the rest adds to the mean coefficient. In the coarser set that share is 0%.", "In DFT the crystal has no imaginary mode at the wavevectors that were calculated for these numbers, at the volume that it has at rest. It is stable throughout the zone in the learned potentials PET-OMAD and PET-MAD, on structures that the potentials relaxed and DFT didn't.", "A separate calculation of its harmonic spectrum, by frozen waves, found no imaginary mode at its own wavevectors."]}, "run_times": {"this_property": ["The learned potential PET-OMAD, relaxation, and quasi-harmonic phonons in supercells (20-atom unit cell): 3.8 min on 4 vCPUs (AMD EPYC).", "The learned potential PET-MAD, relaxation, and quasi-harmonic phonons in supercells (20-atom unit cell): 4.5 min on 4 vCPUs (AMD EPYC).", "The learned potential PET-OMat, relaxation and elastic constants (20 atoms): 18 s on 4 vCPUs (AMD EPYC).", "r²SCAN+rVV10 single point, 618 runs: from 12 s (20 atoms, 108 k-points) to 17 min (80 atoms, 24 k-points) on 16 vCPUs, summing to 51 h.", "Together these used 810 vCPU-hours."]}}